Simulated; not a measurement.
{"series": "Loss of L from Co(MeCp)L as a neutral molecule, in the gas", "what_changes": "the ligand L", "about": "These values are gathered from the members' own records, and the series may have further members that aren't given here. A pair of members is compared in the methods that have both. The methods disagree on it if two put it in opposite orders, each by more than any stated margin, and it's otherwise too close to tell if one is within that margin. Signs are counted likewise. A percentage is null where the mean size is within the margin. Agreement between methods doesn't show that they're right.", "quantities": [{"quantity": "the reaction's enthalpy at 298 K, in kJ/mol", "methods_and_checks": ["Single points, in Gaussian bases, on PBE0-D3(BJ) structures, with shared vibrational and spin–orbit terms. CCSD(T) is in a triple-zeta basis, with MP2's correction to quadruple zeta. A member may never have been made. The check that follows covers only the members that are marked as within it. On 25 measured binding enthalpies of neutral ligands (mostly CO on transition metals, and amines and ethers on group 13), ωB97M-V is off by a mean of 13 kJ/mol (12%), and misses the marks that were set beforehand."], "members": [{"member": "Co(MeCp)(cod) (L = cod, 1,5-cyclooctadiene)", "note": "ωB97M-V's reaction energy is 98 kJ/mol below CCSD(T)'s 347 (both electronic), so the main value is unsure. The DFT code warned of Co(MeCp) in CCSD(T) (reference not lowest), so that method's value is less sure. Its own record has more doubts.", "ωB97M-V": 239.8, "PBE0-D3(BJ)": 252.0, "r²SCAN-D4": 336.2, "ωB97M(2)": 454.2, "CCSD(T)": 337.4}, {"member": "Co(MeCp)(chd) (L = chd, 1,3-cyclohexadiene)", "note": "ωB97M-V's reaction energy is 98 kJ/mol below CCSD(T)'s 336 (both electronic), so the main value is unsure. CCSD(T) is unsure for Co(MeCp)(chd), whose T1 diagnostic is 0.041. The DFT code warned of Co(MeCp) in CCSD(T) (reference not lowest), so that method's value is less sure. Its own record has more doubts.", "ωB97M-V": 227.9, "PBE0-D3(BJ)": 242.3, "r²SCAN-D4": 320.8, "ωB97M(2)": 438.6, "CCSD(T)": 326.0}, {"member": "Co(MeCp)(C4H6) (L = C4H6, butadiene)", "note": "ωB97M-V's reaction energy is 90 kJ/mol below CCSD(T)'s 328 (both electronic), so the main value is unsure. CCSD(T) is unsure for Co(MeCp)(C4H6), whose T1 diagnostic is 0.044. The DFT code warned of Co(MeCp) in CCSD(T) (reference not lowest), so that method's value is less sure. Its own record has more doubts.", "ωB97M-V": 227.6, "PBE0-D3(BJ)": 240.5, "r²SCAN-D4": 316.1, "ωB97M(2)": 427.5, "CCSD(T)": 317.6}], "agreement": {"margin": 4.0, "all methods": {"on_each_member's_sign": {"agree": 3, "disagree": 0}, "on_each_pair's_order": {"agree": 2, "disagree": 0, "too_close_to_tell": 1}}, "PBE0-D3(BJ) against ωB97M-V": {"on_each_member's_sign": {"agree": 3, "disagree": 0}, "on_each_pair's_order": {"agree": 2, "disagree": 0, "too_close_to_tell": 1}, "mean_difference": 13.2, "mean_absolute_difference_as_percent_of_the_mean_size": 5.7, "mean_absolute_difference_in_changes_between_members_as_percent_of_their_mean_size": 18.0}, "r²SCAN-D4 against ωB97M-V": {"on_each_member's_sign": {"agree": 3, "disagree": 0}, "on_each_pair's_order": {"agree": 2, "disagree": 0, "too_close_to_tell": 1}, "mean_difference": 92.6, "mean_absolute_difference_as_percent_of_the_mean_size": 40.0, "mean_absolute_difference_in_changes_between_members_as_percent_of_their_mean_size": 64.8}, "ωB97M(2) against ωB97M-V": {"on_each_member's_sign": {"agree": 3, "disagree": 0}, "on_each_pair's_order": {"agree": 2, "disagree": 0, "too_close_to_tell": 1}, "mean_difference": 208.0, "mean_absolute_difference_as_percent_of_the_mean_size": 89.9, "mean_absolute_difference_in_changes_between_members_as_percent_of_their_mean_size": 118.9}, "CCSD(T) against ωB97M-V": {"on_each_member's_sign": {"agree": 3, "disagree": 0}, "on_each_pair's_order": {"agree": 2, "disagree": 0, "too_close_to_tell": 1}, "mean_difference": 95.2, "mean_absolute_difference_as_percent_of_the_mean_size": 41.1, "mean_absolute_difference_in_changes_between_members_as_percent_of_their_mean_size": 66.4}}}]}